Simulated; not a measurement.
{"material": "amorphous SiO₂/largely crystalline HfO₂ with an oxide layer of 50% Eu and 50% La", "family": "dipole layers between amorphous silica and largely crystalline hafnia", "design": {"dopant": "La", "codopant": "Eu", "share": 50}, "added_cations_1e14_per_cm2": {"Eu": 3.63, "La": 3.63}, "method": "Learned potentials made this structure. NEP89 quenched the two films, and PET-MAD relaxed them, and then, with every mass set to 25 u, melted the middle of the stack at 5000 K, held it at 3200 K for 4.5 ps, cooled it to 1400 K in 9 ps and then to 100 K, and relaxed it. r²SCAN in VASP at 420 eV (PAW, Γ point, dipole correction) then relaxed it for up to 12 steps, towards 0.12 eV/Å. Atoms tagged 0 stayed where the potentials put them, and those tagged 2 moved as one body. A threshold shift is the vacuum step of a blank, which is the same stack with a layer of HfO₂, less this stack's. The learned potential is poor for open 4f shells, so it melted Y in place of Eu, and only the DFT relaxation tells the two apart. There Eu is trivalent, with its 4f electrons held in the core, so their levels are left out of the gap. Our DFT code has no PAW file of Eu, Gd or Yb with 4f in the core, so VASP calculated these cells. The undoped ones are our DFT code's.", "check_against_measurements": "This method missed its check: for six elements, differences between mean shifts were 0.32 V off, where 0.25 was allowed and predicting no change gives 0.44. That supports a large change's direction, and not its size. The other quantities are unchecked. No measured shift was compared for Eu.", "limits": "There is no silicon channel, gate metal or fixed charge, and the layer was put at the interface by hand. The potentials have no explicit long-range electrostatics. PET-MAD's energies favour large dipoles more than r²SCAN's do, so it probably exaggerates differences between layers. The slab's free faces can set its gap. The melt's height is fixed by an assumed volume for each oxide, which the added thickness mostly repeats.", "note": "This is one small glass. Its step scatters from glass to glass by 0.6 to 1.2 V, depending on the layer, so only the mean of many is a prediction. A state's shares are of its weight inside VASP's PAW spheres, and another division would give other shares.", "zero_of_the_shifts": "The blank only adds HfO₂ to HfO₂, which should shift nothing, yet its vacuum step lies 0.26 ± 0.05 V from that of the stack with no layer, for an unknown cause. So the zero of these shifts is unsure by about that much, and those from the blank were mostly more negative than the measured ones.", "threshold_shift_of_all_cells_V": {"mean": -0.536, "standard_error": 0.068, "cells": 127, "mean_from_the_stack_with_no_layer": -0.275}, "r2SCAN": {"vacuum_step_hafnia_less_silica_eV": -0.707, "slab_gap_eV": 4.227, "highest_filled_state_shares": {"Si": 0.0, "O": 0.9, "Hf": 0.02, "La": 0.02, "Eu": 0.06}, "lowest_empty_state_shares": {"Si": 0.11, "O": 0.31, "Hf": 0.31, "La": 0.09, "Eu": 0.17}, "threshold_shift_V": -1.134, "largest_force_left_eV_per_angstrom": 0.272, "dopants": {"Eu": {"effective_coordination_number": 5.11, "oxygen_bond_angstrom": 2.321, "share_of_its_oxygens_on_Si": 0.44, "share_of_its_oxygens_on_Hf": 0.38}, "La": {"effective_coordination_number": 5.34, "oxygen_bond_angstrom": 2.415, "share_of_its_oxygens_on_Si": 0.32, "share_of_its_oxygens_on_Hf": 0.53}}, "Si_O_Si_bridges": 43, "oxygens_on_one_Si": 10, "O_O_bonds": 0}, "structure_from_the_learned_potentials": {"cell_angstrom": [10.5, 10.5, 29.0], "elements": "Si O O O O Si Si O O O Si O Si O O Si Si O Si Si O O O O O O O Si O O Si O O O O O O O Si O Si Si O O Si O Si O O O O Si O O O O Si O O O Si O O Si O O Si O O Si Si Si O O O O Hf O O Hf Hf O O O O O Hf O O O O O Hf O O O Hf O O O O O O Hf O O Hf Hf Hf O O O O O Hf O O Hf Hf Hf O O Hf O O Hf O O O O Hf Hf O O Hf O Hf O Hf Hf O Hf Hf O O O La O O La Eu O O O La O Eu O O La Eu Eu O O", "tags": "11111010010010001101010101001101001111001001101010010010000111100101101111211121121112111212112221221111212212122111111222222121212211222212222211111111111111111111", "positions_angstrom": [[7.07, 4.037, 11.993], [7.542, 9.364, 12.147], [1.525, 9.459, 12.822], [7.976, 0.609, 10.344], [7.782, 4.192, 16.275], [1.683, 9.349, 5.74], [9.077, 7.101, 9.335], [3.358, 4.165, 8.336], [4.925, 0.256, 5.498], [8.411, 8.534, 9.716], [9.61, 0.079, 5.925], [5.833, 0.377, 7.965], [3.411, 1.398, 11.221], [0.012, 7.313, 8.617], [5.95, 8.423, 5.169], [5.747, 9.278, 8.235], [8.404, 2.108, 9.853], [0.517, 5.79, 12.576], [7.364, 8.308, 6.013], [1.444, 1.85, 15.776], [2.105, 6.207, 7.584], [3.111, 5.356, 12.129], [8.967, 1.576, 5.747], [4.116, 10.377, 11.346], [4.511, 8.769, 7.289], [5.271, 8.85, 9.705], [7.072, 8.589, 7.596], [4.584, 9.181, 5.695], [9.96, 2.318, 10.326], [1.724, 1.066, 11.482], [1.116, 0.447, 8.045], [1.314, 3.476, 11.784], [8.209, 4.13, 6.437], [3.106, 8.949, 5.017], [10.066, 9.706, 11.422], [8.836, 7.106, 13.477], [4.215, 2.215, 12.276], [2.452, 8.625, 10.606], [8.014, 2.541, 6.669], [8.266, 6.064, 8.337], [8.506, 9.649, 10.89], [0.682, 6.831, 7.212], [0.907, 7.991, 6.134], [2.208, 0.424, 15.573], [4.04, 8.841, 10.778], [1.533, 2.036, 8.03], [0.394, 2.167, 11.67], [8.243, 2.182, 8.241], [1.502, 5.349, 10.017], [2.145, 10.183, 7.052], [6.48, 2.259, 6.261], [1.266, 9.772, 11.166], [10.131, 0.107, 7.482], [10.202, 5.732, 6.556], [5.831, 5.204, 11.698], [7.892, 6.78, 5.844], [8.597, 5.654, 6.787], [3.987, 2.076, 7.07], [8.492, 9.428, 5.605], [8.461, 4.769, 12.484], [1.587, 5.028, 11.601], [3.965, 6.101, 9.747], [7.407, 3.187, 10.617], [5.31, 1.259, 6.702], [0.48, 10.253, 5.046], [3.512, 1.917, 9.691], [3.064, 2.584, 8.269], [1.111, 10.315, 9.53], [4.58, 7.56, 11.733], [2.675, 5.5, 8.904], [4.406, 5.956, 11.307], [9.388, 6.115, 12.362], [7.373, 7.984, 20.208], [1.51, 2.552, 17.291], [2.071, 9.305, 22.169], [5.699, 8.14, 18.214], [7.313, 9.415, 18.764], [3.645, 7.83, 19.728], [9.069, 9.305, 22.167], [3.961, 9.45, 18.569], [1.976, 6.578, 19.909], [3.821, 8.978, 23.982], [3.639, 2.615, 19.675], [2.247, 10.486, 18.396], [0.488, 2.709, 19.78], [2.066, 1.332, 21.967], [0.315, 4.051, 18.133], [5.029, 9.556, 14.0], [4.01, 5.365, 20.28], [5.57, 4.053, 22.168], [5.637, 5.608, 18.193], [9.071, 4.057, 22.171], [5.684, 6.789, 19.87], [7.283, 0.181, 20.363], [3.82, 1.286, 23.922], [0.319, 6.538, 23.932], [3.822, 10.418, 22.451], [7.373, 2.673, 19.954], [7.32, 6.537, 23.927], [2.071, 4.056, 22.166], [0.268, 0.21, 20.32], [0.52, 7.776, 19.301], [3.896, 0.149, 20.357], [5.584, 1.616, 19.802], [0.323, 3.727, 23.981], [7.92, 0.682, 14.427], [5.57, 7.832, 23.558], [0.319, 10.42, 22.452], [7.43, 4.061, 18.312], [7.319, 3.727, 23.983], [8.814, 0.225, 18.295], [0.319, 8.98, 23.981], [9.068, 1.333, 21.971], [5.62, 0.176, 18.359], [4.018, 4.265, 18.507], [8.711, 8.046, 18.029], [10.352, 1.386, 15.577], [9.139, 1.572, 19.791], [9.131, 6.808, 19.777], [9.069, 7.833, 23.558], [9.071, 6.584, 21.973], [3.821, 6.536, 23.93], [5.569, 2.581, 23.557], [5.568, 1.332, 21.971], [0.32, 1.286, 23.924], [2.004, 1.354, 19.857], [7.318, 8.978, 23.982], [9.133, 5.454, 18.283], [5.568, 6.58, 21.974], [2.069, 5.088, 18.573], [9.07, 2.581, 23.557], [2.069, 7.834, 23.561], [3.484, 8.453, 16.817], [7.318, 5.434, 20.188], [0.32, 5.172, 22.458], [5.571, 9.303, 22.165], [3.821, 5.17, 22.456], [7.321, 1.285, 23.928], [4.797, 6.867, 16.524], [7.321, 5.168, 22.456], [2.069, 6.584, 21.977], [2.07, 2.581, 23.553], [7.321, 10.419, 22.454], [3.82, 3.727, 23.981], [10.014, 1.786, 12.92], [0.23, 5.472, 20.38], [6.098, 0.824, 12.966], [9.277, 6.442, 10.787], [5.631, 3.02, 18.209], [8.964, 6.55, 16.088], [2.986, 9.147, 14.627], [9.109, 2.877, 18.142], [0.404, 5.076, 16.237], [1.932, 2.994, 14.742], [0.212, 9.57, 17.623], [6.58, 7.076, 15.648], [9.939, 10.176, 14.01], [6.824, 3.082, 13.246], [10.319, 8.661, 15.548], [6.328, 7.749, 13.535], [8.603, 2.652, 14.862], [2.258, 5.029, 15.087], [3.838, 6.933, 14.696], [3.78, 5.054, 16.598]]}, "structure_after_r2SCAN": {"cell_angstrom": [10.5, 10.5, 29.0], "elements": "Si O O O O Si Si O O O Si O Si O O Si Si O Si Si O O O O O O O Si O O Si O O O O O O O Si O Si Si O O Si O Si O O O O Si O O O O Si O O O Si O O Si O O Si O O Si Si Si O O O O Hf O O Hf Hf O O O O O Hf O O O O O Hf O O O Hf O O O O O O Hf O O Hf Hf Hf O O O O O Hf O O Hf Hf Hf O O Hf O O Hf O O O O Hf Hf O O Hf O Hf O Hf Hf O Hf Hf O O O La O O La Eu O O O La O Eu O O La Eu Eu O O", "tags": "11111010010010001101010101001101001111001001101010010010000111100101101111211121121112111212112221221111212212122111111222222121212211222212222211111111111111111111", "positions_angstrom": [[7.087, 4.002, 11.978], [7.62, 9.416, 12.143], [1.618, 9.233, 12.628], [8.049, 0.622, 10.276], [7.954, 3.833, 16.004], [1.683, 9.349, 5.74], [9.07, 7.105, 9.313], [3.358, 4.165, 8.336], [4.925, 0.256, 5.498], [8.381, 8.51, 9.728], [9.61, 0.079, 5.925], [5.833, 0.377, 7.965], [3.514, 1.354, 11.222], [0.012, 7.313, 8.617], [5.95, 8.423, 5.169], [5.747, 9.278, 8.235], [8.48, 2.132, 9.852], [0.482, 5.663, 12.516], [7.364, 8.308, 6.013], [2.017, 1.153, 15.7], [2.105, 6.207, 7.584], [3.056, 5.273, 12.09], [8.967, 1.576, 5.747], [4.196, 10.33, 11.359], [4.511, 8.769, 7.289], [5.351, 8.802, 9.705], [7.072, 8.589, 7.596], [4.584, 9.181, 5.695], [10.037, 2.281, 10.386], [1.818, 0.973, 11.451], [1.116, 0.447, 8.045], [1.357, 3.372, 11.916], [8.209, 4.13, 6.437], [3.106, 8.949, 5.017], [10.122, 9.633, 11.322], [9.091, 7.299, 13.329], [4.313, 2.203, 12.252], [2.54, 8.638, 10.383], [8.014, 2.541, 6.669], [8.266, 6.064, 8.337], [8.534, 9.68, 10.855], [0.682, 6.831, 7.212], [0.907, 7.991, 6.134], [3.005, -0.097, 15.479], [4.096, 8.822, 10.743], [1.533, 2.036, 8.03], [0.475, 2.021, 11.722], [8.243, 2.182, 8.241], [1.471, 5.208, 9.966], [2.145, 10.183, 7.052], [6.48, 2.259, 6.261], [1.335, 9.702, 11.044], [10.131, 0.107, 7.482], [10.202, 5.732, 6.556], [5.793, 5.138, 11.655], [7.892, 6.78, 5.844], [8.597, 5.654, 6.787], [3.987, 2.076, 7.07], [8.492, 9.428, 5.605], [8.275, 5.019, 12.54], [1.548, 4.91, 11.541], [3.936, 6.085, 9.765], [7.563, 3.295, 10.565], [5.31, 1.259, 6.702], [0.48, 10.253, 5.046], [3.532, 1.891, 9.681], [3.064, 2.584, 8.269], [1.102, 10.31, 9.492], [4.515, 7.522, 11.717], [2.675, 5.5, 8.904], [4.38, 5.908, 11.327], [9.421, 6.148, 12.282], [7.666, 7.367, 19.696], [2.075, 1.953, 17.197], [2.37, 8.677, 21.642], [5.964, 7.539, 17.769], [7.588, 8.806, 18.246], [3.978, 7.254, 19.344], [9.368, 8.677, 21.64], [4.252, 8.842, 18.103], [2.326, 6.014, 19.417], [4.12, 8.351, 23.455], [3.947, 2.017, 19.26], [2.52, 9.832, 18.029], [0.675, 2.101, 19.372], [2.366, 0.704, 21.44], [0.597, 3.533, 17.902], [5.205, 9.191, 13.922], [4.231, 4.751, 19.776], [5.869, 3.425, 21.641], [5.87, 4.983, 17.782], [9.37, 3.429, 21.644], [5.942, 6.208, 19.402], [7.575, -0.446, 19.845], [4.119, 0.658, 23.395], [0.618, 5.91, 23.405], [4.121, 9.79, 21.924], [7.677, 2.039, 19.476], [7.619, 5.909, 23.4], [2.37, 3.429, 21.639], [0.546, -0.385, 19.798], [0.773, 7.178, 18.986], [4.228, -0.446, 19.844], [5.858, 0.986, 19.312], [0.622, 3.099, 23.454], [8.156, 0.318, 14.568], [5.869, 7.205, 23.031], [0.618, 9.792, 21.925], [7.663, 3.51, 17.983], [7.618, 3.099, 23.456], [9.077, -0.388, 17.792], [0.618, 8.353, 23.454], [9.367, 0.705, 21.444], [5.906, -0.428, 17.847], [4.255, 3.616, 18.016], [9.01, 7.423, 17.543], [10.967, 0.547, 15.566], [9.402, 0.921, 19.296], [9.437, 6.249, 19.332], [9.368, 7.205, 23.031], [9.37, 5.956, 21.446], [4.12, 5.909, 23.403], [5.868, 1.953, 23.03], [5.867, 0.704, 21.444], [0.619, 0.659, 23.397], [2.285, 0.806, 19.335], [7.617, 8.35, 23.455], [9.442, 4.85, 17.913], [5.867, 5.952, 21.447], [2.368, 4.633, 17.964], [9.369, 1.954, 23.03], [2.368, 7.206, 23.034], [3.646, 7.642, 16.55], [7.585, 4.818, 19.717], [0.619, 4.544, 21.931], [5.87, 8.675, 21.638], [4.12, 4.543, 21.929], [7.62, 0.658, 23.401], [5.097, 6.222, 16.115], [7.62, 4.541, 21.929], [2.368, 5.956, 21.45], [2.369, 1.954, 23.026], [7.62, 9.792, 21.927], [4.119, 3.1, 23.454], [10.164, 1.546, 12.989], [0.588, 4.78, 19.818], [6.142, 0.725, 13.37], [9.33, 6.383, 10.713], [5.909, 2.429, 17.786], [9.147, 5.859, 15.718], [3.068, 8.51, 14.413], [9.386, 2.298, 17.58], [0.498, 4.126, 15.819], [2.307, 2.282, 14.583], [0.536, 8.906, 17.269], [6.899, 6.604, 15.346], [10.082, 9.565, 13.806], [6.931, 2.932, 13.115], [11.154, 8.05, 15.16], [6.498, 7.524, 13.318], [9.241, 2.096, 15.158], [2.498, 4.356, 14.669], [4.316, 6.427, 14.285], [4.139, 4.366, 16.084]]}, "run_times": ["melt and quench of 2 cells with the learned potential PET-MAD, 64 runs (164 atoms): 2,066 to 4,894 s each on 4 vCPUs (AMD EPYC, Intel Xeon).", "r²SCAN relaxation in VASP, 127 runs (164 atoms): 2,316 to 6,812 s each on 16 vCPUs (AMD EPYC, Intel Xeon).", "HSE06 single point in VASP, 4 runs (164 atoms): 1,960 to 2,099 s each on 16 vCPUs (AMD EPYC)."]}